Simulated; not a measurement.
{"formula": "RbAuO", "space_group": "I4/mmm", "property": "band gap under pressure", "method": {"name": "r²SCAN, from cells of slightly less and more volume with the shape and atoms relaxed, at 0 K", "program": "dft", "known_error": "In our tests of r²SCAN on nine mostly stiff crystals without moments, the gap's dE/d ln V was on average 1.0 eV from the measured one and its dE/dP 7 meV per GPa, though a soft crystal's error per GPa can be many times that."}, "notes": ["The slopes leave out spin–orbit coupling, which can change them.", "The remaining notes are on the crystal's structure and ground state.", "In our tests on compounds of Rh, Ir, Pd, Pt or Au with oxygen or a halogen, the gap in r²SCAN was typically 30 to 50% narrower than HSE06's, which may itself be too wide."], "caution": "Some of these results are doubtful; see the notes after them.", "structure": {"cell": {"a": 9.953, "c": 5.833}, "sites": [["Rb", "8i", 0.3063, 0, 0], ["Au", "8h", 0.3506, 0.3506, 0], ["O", "8j", 0.2116, 0.5, 0]], "relaxed_in": "r²SCAN", "starting_structure": "a calculated one from the Materials Project"}, "values": {"gap_slope_with_pressure_meV_per_GPa": 20.3, "gap_slope_with_log_volume_eV": -0.62, "least_direct_gap_slope_with_log_volume_eV": -0.93, "hydrostatic_bulk_modulus_GPa": 30.7}, "ground_state": {"method": "r²SCAN", "program": "dft", "energy_above_hull_meV_per_atom": 0, "band_gap_eV": 1.79, "band_gap_with_spin_orbit_eV": 1.72, "magnetic_order": "none"}, "notes_on_the_results": {"notes": ["With 2% less and more volume (steps of 0.02 in ln V), and the shape and atoms relaxed, the pressure changes by +0.65 and −0.58 GPa, which is a bulk modulus of 30.7 GPa. Each 1% of volume changes a by 0.31% and c by 0.38%.", "The r²SCAN gap changes by +11 meV when squeezed and by −14 meV when stretched, so dE/d ln V is −0.62 eV and dE/dP is 20.3 meV per GPa.", "The least direct gap changes by +17 meV when squeezed and by −20 meV when stretched, so its dE/d ln V is −0.93 eV and its dE/dP is 30.3 meV per GPa.", "A slope of under 1 eV in the volume is within the method's error, so even its sign is unsure."]}, "run_times": {"this_property": ["r²SCAN relaxation in a fixed cell, 5 runs (12 atoms, 160 k-points): from 8 s (1 step) to 13 s (2 steps) on 16 vCPUs (AMD EPYC), summing to 52 s.", "r²SCAN single point with band energies, 3 runs (12 atoms, 32 k-points, bands at 34 k-points): 11 to 12 s each on 4 vCPUs (AMD EPYC), summing to 34 s.", "Together these used 16 vCPU-minutes."]}}